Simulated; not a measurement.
{"formula": "Rb3NaIrO4", "space_group": "C2/c", "property": "electric field gradients and quadrupole couplings", "method": {"name": "r²SCAN", "program": "dft", "known_error": "These runs use the DFT code's usual PAW data, as the ground state did."}, "notes": ["The gradients are for atoms at rest. Vzz is the tensor's principal value of largest size. A coupling is the size of eQVzz/h, for the isotope's tabulated quadrupole moment Q (Stone, IAEA, INDC(NDS)-0833, 2021). A site's number counts its element's sites in the structure's order.", "Spin–orbit coupling is left out, which can move the gradients at and beside Ir. In our tests it moved some heavy elements' by next to nothing, and Bi's in Bi₂Se₃ by over half.", "The gradients are those of the magnetic state, whose order, uneven filling of the orbitals or slight distortion can give a site a gradient or an asymmetry that the structure's symmetry forbids. Where it makes a site's atoms differ, the largest is given. An NQR line leaves out the hyperfine field of that order, which would split it.", "The gradient at Ir depends on how its open d shell is filled, which spin–orbit coupling, left out here, can change. In our tests on four salts of Fe with nearly degenerate d orbitals, the splittings were mostly 1.6 to 3 times too large.", "The remaining notes are on the crystal's structure and ground state.", "With spin–orbit coupling a gap in r²SCAN is usually too narrow, so it needn't be nearer the real one than the gap without.", "The magnetic orders were compared without spin–orbit coupling, which is strong on Ir, and can change which is lowest.", "r²SCAN can choose the wrong magnetic order, or give one to a crystal that really has none."], "caution": "Some of these results are doubtful; see the notes after them.", "values": {"sites": {"Rb1": {"Vzz_1e21_V_per_m2": 7.57, "asymmetry": 0.04, "isotope": "87Rb", "quadrupole_coupling_size_MHz": 24.4, "highest_NQR_line_MHz": 12.2}, "Rb2": {"Vzz_1e21_V_per_m2": 11.2, "asymmetry": 0.32, "isotope": "87Rb", "quadrupole_coupling_size_MHz": 36.0, "highest_NQR_line_MHz": 18.3}, "Na": {"Vzz_1e21_V_per_m2": -3.03, "asymmetry": 0.9, "isotope": "23Na", "quadrupole_coupling_size_MHz": 7.61, "highest_NQR_line_MHz": 4.29}, "Ir": {"Vzz_1e21_V_per_m2": 54.4, "asymmetry": 0.03, "Vzz_axis": "at 90° to its shortest bond (to O)", "isotope": "191Ir", "quadrupole_coupling_size_MHz": 1073, "highest_NQR_line_MHz": 537}, "O1": {"Vzz_1e21_V_per_m2": -6.92, "asymmetry": 0.13, "isotope": "17O", "quadrupole_coupling_size_MHz": 4.28, "highest_NQR_line_MHz": 1.28}, "O2": {"Vzz_1e21_V_per_m2": -7.08, "asymmetry": 0.13, "isotope": "17O", "quadrupole_coupling_size_MHz": 4.38, "highest_NQR_line_MHz": 1.31}}}, "structure": {"cell": {"a": 10.352, "b": 10.65, "c": 6.807, "beta": 94.34}, "sites": [["Rb", "4e", 0, 0.0991, 0.25], ["Rb", "8f", 0.1599, 0.4302, 0.407], ["Na", "4e", 0, 0.7789, 0.25], ["Ir", "4c", 0.25, 0.25, 0], ["O", "8f", 0.0844, 0.3271, 0.0198], ["O", "8f", 0.1647, 0.103, 0.8929]], "relaxed_in": "r²SCAN", "starting_structure": "a guess, made by putting other elements into another crystal's structure, and relaxing or resizing it with learned potentials"}, "ground_state": {"method": "r²SCAN", "program": "dft", "energy_above_hull_meV_per_atom": 2, "magnetic_order": "antiferromagnetic"}, "notes_on_the_results": {"notes": ["Among the atoms of Ir, Vzz lies along 2 different directions.", "By Löwdin's projections in the DFT code, Ir's d orbitals hold 7.01 electrons, and dxy + dx²−y² − (dxz + dyz)/2 − dz² is −0.76, with z along the axis of Vzz. These counts move charge from anions to cations, so they compare only between sites with like neighbours, and to about 0.03 electron. A positive imbalance makes Vzz more positive, but uneven p orbitals, which aren't counted, often outweigh it.", "The gradient at Ir is less sure than the known error says.", "Where the asymmetry is near 1, Vzz's sign and axis say little.", "The remaining notes are on the crystal's structure and ground state.", "Without a U, the gap in r²SCAN of a compound with moments on an open d shell can be several times too narrow."]}, "run_times": {"this_property": ["r²SCAN single point with electric field gradients (18 atoms, 120 k-points, spin-polarised): 1.7 min on 4 vCPUs (Intel Xeon).", "r²SCAN single point (18 atoms, 120 k-points, spin-polarised): 90 s on 16 vCPUs (Intel Xeon).", "Together these used 31 vCPU-minutes."]}}